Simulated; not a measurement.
{"formula": "LiGe2MoO6", "space_group": "C2/c", "property": "refractive index and optical absorption", "method": {"name": "r²SCAN+U by independent particles, moved to HSE06's gap, without excitons, local fields, phonons or spin–orbit coupling", "program": "dft", "known_error": "We have no test on magnets, and in our tests on 54 other crystals with direct gaps over 1.2 eV, it missed the refractive index measured below the gap by 3% on average."}, "notes": ["In a magnet one shift for all transitions is crude, and those within an ion's own shell, which colour many such crystals, are missing.", "The onsets share the error of HSE06's gap. In our one test on a magnet of a 4d or 5d metal HSE06's gap was about 2 eV wider than the measured one, and in 44 magnetic insulators of 3d metals it missed by 0.7 eV on average.", "The remaining notes are on the crystal's structure and ground state.", "The gap in r²SCAN+U may be too narrow, but a U on Mo or W can also open a gap in a crystal that is really a metal.", "r²SCAN+U can choose the wrong magnetic order, or give one to a crystal that really has none."], "caution": "Some of these results are doubtful; see the notes after them.", "values": {"refractive_index_at_long_wavelengths": 1.93, "electronic_permittivity": 3.72, "refractive_index_at_589_nm": 1.97, "refractive_index_at_589_nm_by_polarisation": {"at 12° from a": 1.95, "at 26° from c": 1.98, "along b": 1.99}, "birefringence_at_long_wavelengths": 0.03, "birefringence_at_589_nm": 0.036, "abbe_number": 27, "onset_of_direct_absorption_at_1_per_μm_eV": 3.54, "onset_above_band_gap_eV": 0.74, "onset_of_direct_absorption_at_10_per_μm_eV": 4.7, "direct_absorption_at_589_nm_per_μm": 0, "efficiency_of_an_ideal_solar_cell_0.5_μm_thick_by_direct_absorption_percent": 2.3}, "structure": {"cell": {"a": 9.918, "b": 9.057, "c": 5.295, "beta": 103.58}, "sites": [["Li", "4e", 0, 0.2662, 0.25], ["Ge", "8f", 0.1968, 0.4076, 0.7687], ["Mo", "4e", 0, 0.9077, 0.25], ["O", "8f", 0.1196, 0.0893, 0.1423], ["O", "8f", 0.1191, 0.2512, 0.619], ["O", "8f", 0.1427, 0.4393, 1.0604]], "relaxed_in": "r²SCAN+U (U = 2.7 eV on Mo)", "starting_structure": "a calculated one from the Alexandria database"}, "ground_state": {"method": "r²SCAN+U", "program": "dft", "energy_above_hull_meV_per_atom": 0, "magnetic_order": "antiferromagnetic"}, "notes_on_the_results": {"notes": ["Every transition is moved up by 0.12 eV, which makes the least direct gap 2.83 eV, as in HSE06. The band gap in HSE06 is 2.81 eV, and without phonons nothing is absorbed between the two.", "The transition across r²SCAN+U's least direct gap, at Γ, is weak: its Kane energy 2|p|²/m is 0.13 eV, as a mean over polarisations. The first transition at that point whose mean Kane energy is 1 eV or more lies 1.71 eV higher.", "Direct absorption that is under 1 per μm, but can still matter in a thick piece, begins at the least direct gap of 2.83 eV.", "Some polarisation reaches 1 per μm at 3.13 eV, and at 3.86 eV all of them do, a spread of 0.73 eV. The first polarisation lies along b and the last at 10° from c, 90° apart.", "Up to 10 eV, the mean ε₂, smoothed by 0.1 eV, has peaks of 1.7 at 5.3 eV and 3.8 at 7.8 eV.", "Sunlight (AM1.5G) offers 3.1 mA/cm² above the band gap of 2.81 eV, of which a film 500 nm thick on a mirror, with no reflection at its front, absorbs 1.0. With only the radiative loss of a perfect absorber with that gap, a film's efficiency would be 2.3%.", "HSE06 can hold up moments and open a false gap in a compound of a 4d or 5d metal that is really a metal, as many ruthenates and molybdates are.", "The remaining notes are on the crystal's structure and ground state.", "A U works against bonds between atoms of Mo or W, and favours moments in their place. In this crystal, atoms of Mo or W have moments, and their polyhedra share edges or faces. Not all such neighbours really bond. But if these do, their moments, their couplings and the gap may be false, and a form with shorter bonds may be more stable. An oxide may also seem much more stable than it is: of 36 with such moments, the U lowered the energy above the hull in 28, and by over 100 meV per atom in 11."]}, "run_times": {"this_property": ["HSE06 single point with band energies (20 atoms, 36 k-points, bands at 4 k-points, spin-polarised): 66 s on 16 vCPUs (Intel Xeon).", "PBEsol+U single point (20 atoms, 12 k-points, spin-polarised): 11 s on 4 vCPUs (Intel Xeon).", "HSE06 single point (20 atoms, 36 k-points, spin-polarised): 54 s on 16 vCPUs (Intel Xeon).", "r²SCAN+U single point with independent-particle optics (20 atoms, 180 k-points, 45-point k-mesh for the optics, 145 bands, k·p interpolation between the k-points, spin-polarised): 87 s on 16 vCPUs (Intel Xeon).", "r²SCAN+U single point with independent-particle optics (20 atoms, 180 k-points, 1 k-point for the optics, 40 empty bands, spin-polarised): 87 s on 16 vCPUs (Intel Xeon).", "Together these used 79 vCPU-minutes."]}}